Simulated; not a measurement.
{"formula": "ErCr2Si2", "space_group": "I4/mmm", "property": "Bader charges", "method": {"name": "r²SCAN, with Bader's analysis of the density", "program": "our DFT code", "known_error": "In our tests on ten compounds of lanthanides with 4f in the core, our DFT code's charge on the lanthanide was 0.03 to 0.08 e higher than VASP's, and no other element's differed by more."}, "notes": ["A Bader charge is not an oxidation state: in a salt it's usually smaller, and in an alloy it also counts how the atoms share the space.", "Our own script averages the atoms' charges, and gives any maximum of the density on a bond between two like atoms of a non-metal or metalloid to those atoms.", "Electrons between the atoms, as in an electride, count as an atom's unless the density has a maximum there.", "The remaining notes are on the crystal's structure and ground state.", "Er is calculated as trivalent, with its 4f electrons held in the core, so their moment and levels are left out. Its PAW file is pslibrary's, regenerated with an added f projector that was set by agreement with VASP.", "r²SCAN can give a metal moments that are too large, or that the real one lacks, and can choose the wrong order.", "r²SCAN's large moments on Cr made several metals' volumes over 5% too large in our tests."], "values": {"mean_charges_e": {"Er": 1.59, "Cr": 0.44, "Si": -1.23}, "mean_basin_volumes_Å3": {"Er": 15.6, "Cr": 13.2, "Si": 20.5}}, "structure": {"cell": {"a": 3.945, "c": 10.666}, "sites": [["Er", "2a", 0, 0, 0], ["Cr", "4d", 0, 0.5, 0.25], ["Si", "4e", 0, 0, 0.3892]], "relaxed_in": "r²SCAN", "starting_structure": "a calculated one from the Materials Project"}, "ground_state": {"method": "r²SCAN", "program": "our DFT code", "energy_above_hull_meV_per_atom": 0, "magnetic_order_without_4f_moments": "antiferromagnetic"}, "run_times": {"this_property": ["Our DFT code, r²SCAN single point with Bader charges (5 atoms, 1,125 k-points, spin-polarised): 45 s on 4 vCPUs (AMD EPYC)."]}}